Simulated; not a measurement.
{"formula": "K2SrCu2Cl6", "space_group": "C2/m", "property": "band gap", "method": {"name": "HSE06, without phonons or spin–orbit coupling, but for the values that name the coupling", "program": "dft"}, "notes": ["Coordinates of k are in the reciprocal axes of the conventional cell.", "The remaining notes are on the crystal's structure and ground state.", "r²SCAN binds monovalent Cu in halides too weakly against divalent Cu and the metal, by 0.3 to 0.5 eV for each Cu atom in our tests against measurement. So it makes the real CuCl, CuBr and CuI unstable, and halides with less Cu too stable."], "values": {"band_gap_eV": 4.07, "gap_type": "indirect", "valence_top_at": "zone-boundary point k = (0, 0, 0.5)", "conduction_bottom_at": "Γ", "least_direct_gap_eV": 4.14, "least_direct_gap_at": "Γ", "band_gap_with_spin_orbit_eV": 4.05}, "structure": {"cell": {"a": 12.623, "b": 7.366, "c": 7.482, "beta": 119.84}, "sites": [["K", "4i", 0.2323, 0, 0.6958], ["Sr", "2a", 0, 0, 0], ["Cu", "4i", 0.4553, 0, 0.2998], ["Cl", "4i", 0.2533, 0, 0.1264], ["Cl", "8j", 0.0669, 0.2535, 0.3277]], "relaxed_in": "r²SCAN+rVV10", "starting_structure": "a calculated one from the Alexandria database"}, "ground_state": {"method": "r²SCAN+rVV10", "program": "dft", "energy_above_hull_meV_per_atom": 74, "band_gap_eV": 2.67, "magnetic_order": "none"}, "notes_on_the_results": {"notes": ["The gap with spin–orbit coupling is HSE06's, less the 0.02 eV that the coupling takes from the gap in r²SCAN on this structure."], "on_the_method": {"known_error": "In our tests on ten ionic halides to which it gave 4 to 6 eV, HSE06 was 1.1 to 2.6 eV narrower than the measured band gap."}}, "run_times": {"this_property": ["HSE06 single point with band energies (11 atoms, 30 k-points, bands at 4 k-points): 20 s on 16 vCPUs (Intel Xeon).", "r²SCAN single point, 2 runs (11 atoms): 10 s (30 k-points) and 19 s (5×5×5 k-mesh) on 4 vCPUs (Intel Xeon).", "r²SCAN single point with band energies (11 atoms, 30 k-points, bands at 85 k-points): 12 s on 16 vCPUs (Intel Xeon).", "r²SCAN single point with band energies (11 atoms, 30 k-points, bands at 21 k-points): 21 s on 4 vCPUs (Intel Xeon).", "r²SCAN+SOC single point with band energies (11 atoms, 30 k-points, with a search for the band edges over many further k-points): 20 s on 16 vCPUs (Intel Xeon).", "Together these used 17 vCPU-minutes.", "Of these, the runs added for a study of the band edges with spin–orbit coupling (methods run: r²SCAN, r²SCAN+SOC) used 12 vCPU-minutes.", "A calculation may also rest on runs that weren't added for it."]}}